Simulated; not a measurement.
{"formula": "UH8C14O6", "space_group": "C2/m", "property": "Bader charges", "method": {"name": "r²SCAN+rVV10, with Bader's analysis of the density", "program": "our DFT code", "known_error": "In our tests on over 100 crystals, our DFT code's and VASP's mean charges of an element differed by 0.01 e in the median, and by about 0.3 e at most, in perchlorates, where our DFT code's match a calculation with all the electrons."}, "notes": ["Sites are numbered by element in the order of the structure's list, and are given only where an element's atoms differ by 0.05 e or more.", "A Bader charge is not an oxidation state: in a salt it's usually smaller, and in an alloy it also counts how the atoms share the space.", "Our own script averages the atoms' charges, and gives any maximum of the density on a bond between two like atoms of a non-metal or metalloid to those atoms.", "The values leave out spin–orbit coupling.", "The remaining notes are on the crystal's structure and ground state.", "The gap in r²SCAN+rVV10 is typically 20 to 30% too narrow, by our tests.", "With spin–orbit coupling a gap in r²SCAN+rVV10 is usually too narrow, so it needn't be nearer the real one than the gap without."], "structure": {"cell": {"a": 8.88, "b": 14.51, "c": 5.223, "beta": 106.78}, "sites": [["U", "2a", 0, 0, 0], ["H", "8j", 0.1308, 0.2664, 0.2139], ["H", "8j", 0.1335, 0.4342, 0.2147], ["C", "4h", 0, 0.1537, 0.5], ["C", "4h", 0, 0.255, 0.5], ["C", "4h", 0, 0.4491, 0.5], ["C", "8j", 0.0733, 0.3039, 0.3386], ["C", "8j", 0.0741, 0.3991, 0.3404], ["O", "4i", 0.202, 0, 0.0113], ["O", "8j", 0.0475, 0.1115, 0.3253]], "relaxed_in": "r²SCAN+rVV10", "starting_structure": "a measured one from the Crystallography Open Database"}, "values": {"mean_charges_e": {"U": 3.11, "H": 0.08, "C": 0.22, "O": -1.14}, "charges_of_unlike_sites_e": {"C1": 1.66, "C2": -0.02, "C3": 0.01, "C4": -0.03, "C5": -0.02, "O1": -0.92, "O2": -1.25}, "mean_basin_volumes_Å3": {"U": 15.4, "H": 6.1, "C": 10.0, "O": 17.0}}, "ground_state": {"method": "r²SCAN+rVV10", "program": "our DFT code", "energy_above_hull_meV_per_atom": 191, "magnetic_order": "none"}, "notes_on_the_results": {"notes": ["The basins leave out 5% of the cell, where the density is under 0.001 electrons per bohr³."]}, "run_times": {"this_property": ["Our DFT code, r²SCAN+rVV10 single point with Bader charges (29 atoms, 147 k-points): 47 s on 16 vCPUs (AMD EPYC)."]}}